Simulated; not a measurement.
{"formula": "Cs2AgMgF6", "space_group": "P4/mmm", "property": "a calculation that gave no result", "of": {"calculation": "a fit to the energies of spin orders", "settings": {"transition": "Néel"}}, "method": {"name": "a fit to the energies of spin orders, for the crystal as relaxed in r²SCAN", "program": "The DFT code for the ground state"}, "notes": ["The remaining notes are on the crystal's structure and ground state.", "r²SCAN can choose the wrong magnetic order, or give one to a crystal that really has none."], "caution": "The crystal's structure or ground state is in some doubt; see the notes after the results.", "structure": {"cell": {"a": 4.227, "c": 9.037}, "sites": [["Cs", "2g", 0, 0, 0.2607], ["Ag", "1c", 0.5, 0.5, 0], ["Mg", "1d", 0.5, 0.5, 0.5], ["F", "2e", 0, 0.5, 0.5], ["F", "2f", 0, 0.5, 0], ["F", "2h", 0.5, 0.5, 0.2795]], "relaxed_in": "r²SCAN", "starting_structure": "a calculated one, made by putting other elements into a structure from the Materials Project or the Crystallography Open Database and relaxing it with the learned potential PET-OMat"}, "ground_state": {"method": "r²SCAN", "program": "dft", "energy_above_hull_meV_per_atom": 33, "magnetic_order": "antiferromagnetic"}, "notes_on_the_results": {"notes": ["The calculation in r²SCAN gave no ordering temperature. The couplings were to be fitted to the energies of collinear orders. 14 runs were made, in cells of up to 40 atoms, of which 10 are left out, for moments that changed their sizes or directions. The k-meshes have 36 to 75 points. That leaves too few to fix the couplings, so there are no values. Spins that turn over or change size with their order don't follow a Heisenberg model.", "The remaining notes are on the crystal's structure and ground state.", "Without a U, the gap in r²SCAN of a compound with moments on an open d shell can be several times too narrow."]}, "run_times": {"this_calculation": ["r²SCAN single point, 14 runs (20 atoms, spin-polarised): from 11 s (75 k-points) to 36 s (64 k-points) on 4 vCPUs, summing to 5.1 min.", "r²SCAN single point, 12 runs (spin-polarised): from 9 s (20 atoms, 72 k-points) to 37 s (40 atoms, 32 k-points) on 16 vCPUs (Intel Xeon), summing to 3.9 min.", "Together these used 83 vCPU-minutes."]}}